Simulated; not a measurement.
{"material": "amorphous Si₀.₇Hf₀.₃O₁.₇₁N₀.₁₉ on AlGaAs₂", "family": "amorphous insulators on silicon, germanium and other cubic channels", "design": {"channel": "AlGaAs2", "host": "Si", "guest": "Hf", "share": 0.3, "nitrogen": 0.1}, "what": "one periodic stack of amorphous Si₀.₇Hf₀.₃O₁.₇₁N₀.₁₉ and AlGaAs₂(001), with two interfaces", "formula": "Al24Ga24Hf15As40N10O97Si35", "method": "A stack is periodic, with two abrupt interfaces on AlGaAs₂(001), and has no native oxide, interlayer, hydrogen or fixed charge. Both of the channel's faces end in Al and Ga. The insulator has just enough extra anions to take the electrons of the faces' cut bonds. The channel is an unstrained, ordered cell of eight atoms, and not a random alloy. The insulator was melted and quenched between the faces by the learned potential PET-MAD, with every mass set to 25 u, under restraints that keep the channel whole, its back bonds free of anions, the anions apart and the film unpolarised. Then r²SCAN relaxed it for up to about eight steps at one k-point, with the channel's inner planes held, and lined up the two sides by the potentials at their atoms. The insulator's edges are medians over 6 cells of the glass alone, which PET-MAD quenched and r²SCAN relaxed. They are from PBE0 with 1/ε∞ of exact exchange, in one snapshot of PET-MAD's zero-point and 300 K vibrations. The channel's edges are HSE06's at r²SCAN's lattice, with the valence edge raised as spin–orbit coupling raises r²SCAN's. The code is our DFT code, but for the channel's lattice and spin–orbit shift and the glass's ε∞, which are VASP's.", "check_against_measurements": {"summary": "This method failed its check, against internal photoemission from one group on 12 channels and photoemission from seven groups on silicon. Between channels, a change in the insulator's conduction edge over the channel's valence edge was 0.68 eV off (root mean square), where 0.5 was allowed and predicting no change gives 0.70. A change of insulator was 0.69 eV off for electrons, against 0.64, and 0.87 for holes, against 0.92. Without silica, both were about twice as far off as predicting no change. Against internal photoemission, the conduction edges of insulators other than silica lay 0.5 eV too low on silicon, on average, and 0.5 eV too high on germanium. Barriers for holes were 0.7 eV too high on average, and Al₂O₃'s and HfO₂'s on silicon 0.9 to 2.3 eV too high. Nine of the alloy channels weren't compared, SiGe among them. The channel's gap, which the barrier for electrons subtracts, is unchecked, as are the density, the permittivity and the bonds.", "properties": {}}, "caveats": ["The potential feels no long-range field, and it sets where the ions near the interface end up, and so the interface's dipole. Melting eight pairs again in r²SCAN moved their mean barriers by up to 0.7 eV, and the standard errors leave that out.", "A stack has a gap if r²SCAN gives it over 0.3 eV at its one k-point. The others are averaged in, and the mean is unsound if they are the majority.", "By our own rule, a cell is partly crystallised if its cations' strongest Bragg peak is over half a perfect crystal's. Glassy ones have 0.15 to 0.4 of it, and some lie between.", "The hybrid's gaps of these glasses can miss those of real films by about 2 eV either way. Silica's is 9.9 eV against a measured 8.9 (Afanas'ev and Stesmans, 2000)."], "this_stack": {"electron_barrier_ev": 2.354, "hole_barrier_ev": 3.501, "r2scan_gap_at_one_k_point_ev": 2.099}, "mean_of_all_stacks": {"electron_barrier_ev": 2.108, "hole_barrier_ev": 3.747, "percent_with_a_gap": 100.0}, "partly_crystallised": false, "strongest_bragg_peak_of_the_cations": 0.212, "mean_atom_of_the_channel_faces": {"bonds_to_insulator_anions": 1.938, "bonds_to_insulator_cations": 0.0, "bonds_along_the_face": 0.0, "share_with_under_four_bonds": 0.125}, "largest_force_left_ev_angstrom": 0.085, "quench_ps": 13.8, "structure_from_learned_potential": {"lattice_angstrom": [[11.347, 0.0, 0.0], [0.0, 11.347, 0.0], [0.0, 0.0, 32.929]], "sites_fractional": [["Al", 0.9845, 0.9722, 0.4341], ["Ga", 0.2807, 0.2733, 0.4274], ["Al", 0.9842, 0.4712, 0.445], ["Ga", 0.2682, 0.7597, 0.4219], ["Al", 0.545, 0.0377, 0.4215], ["Ga", 0.7629, 0.2594, 0.422], ["Al", 0.4922, 0.4858, 0.4381], ["Ga", 0.7684, 0.7504, 0.4299], ["As", 0.1262, 0.3834, 0.3931], ["As", 0.3902, 0.1371, 0.3833], ["As", 0.1275, 0.8803, 0.3863], ["As", 0.3881, 0.6187, 0.3885], ["As", 0.6238, 0.3852, 0.3874], ["As", 0.8923, 0.123, 0.3886], ["As", 0.6364, 0.8726, 0.3862], ["As", 0.8903, 0.6138, 0.3913], ["Al", 0.0096, 0.2563, 0.3458], ["Ga", 0.256, 0.0077, 0.3442], ["Al", 0.0013, 0.7471, 0.3453], ["Ga", 0.2492, 0.5026, 0.3458], ["Al", 0.5091, 0.2592, 0.3418], ["Ga", 0.7569, 0.0016, 0.3443], ["Al", 0.5052, 0.7532, 0.3444], ["Ga", 0.7564, 0.5069, 0.3454], ["As", 0.1246, 0.125, 0.3015], ["As", 0.3754, 0.375, 0.3015], ["As", 0.1246, 0.625, 0.3015], ["As", 0.3754, 0.875, 0.3015], ["As", 0.6246, 0.125, 0.3015], ["As", 0.8754, 0.375, 0.3015], ["As", 0.6246, 0.625, 0.3015], ["As", 0.8754, 0.875, 0.3015], ["Al", 0.0, 0.0, 0.2585], ["Ga", 0.25, 0.25, 0.2585], ["Al", 0.0, 0.5, 0.2585], ["Ga", 0.25, 0.75, 0.2585], ["Al", 0.5, 0.0, 0.2585], ["Ga", 0.75, 0.25, 0.2585], ["Al", 0.5, 0.5, 0.2585], ["Ga", 0.75, 0.75, 0.2585], ["As", 0.1246, 0.375, 0.2154], ["As", 0.3754, 0.125, 0.2154], ["As", 0.1246, 0.875, 0.2154], ["As", 0.3754, 0.625, 0.2154], ["As", 0.6246, 0.375, 0.2154], ["As", 0.8754, 0.125, 0.2154], ["As", 0.6246, 0.875, 0.2154], ["As", 0.8754, 0.625, 0.2154], ["Al", 0.0, 0.25, 0.1723], ["Ga", 0.25, 0.0, 0.1723], ["Al", 0.0, 0.75, 0.1723], ["Ga", 0.25, 0.5, 0.1723], ["Al", 0.5, 0.25, 0.1723], ["Ga", 0.75, 0.0, 0.1723], ["Al", 0.5, 0.75, 0.1723], ["Ga", 0.75, 0.5, 0.1723], ["As", 0.1246, 0.125, 0.1292], ["As", 0.3754, 0.375, 0.1292], ["As", 0.1246, 0.625, 0.1292], ["As", 0.3754, 0.875, 0.1292], ["As", 0.6246, 0.125, 0.1292], ["As", 0.8754, 0.375, 0.1292], ["As", 0.6246, 0.625, 0.1292], ["As", 0.8754, 0.875, 0.1292], ["Al", 0.9977, 0.0034, 0.0858], ["Ga", 0.2488, 0.2531, 0.0857], ["Al", 0.993, 0.5102, 0.0854], ["Ga", 0.2401, 0.7573, 0.085], ["Al", 0.4965, 0.0026, 0.0874], ["Ga", 0.7376, 0.2593, 0.0864], ["Al", 0.5027, 0.4954, 0.0841], ["Ga", 0.7482, 0.7471, 0.0849], ["As", 0.115, 0.3774, 0.0444], ["As", 0.38, 0.1299, 0.0426], ["As", 0.1084, 0.8776, 0.0384], ["As", 0.3791, 0.6343, 0.045], ["As", 0.6142, 0.3654, 0.0355], ["As", 0.8658, 0.1339, 0.0492], ["As", 0.6117, 0.8705, 0.0462], ["As", 0.8708, 0.6296, 0.0385], ["Al", 0.962, 0.2694, 0.0032], ["Ga", 0.2692, 0.9839, 0.0053], ["Al", 0.9404, 0.7948, 0.9929], ["Ga", 0.2442, 0.5099, 0.0109], ["Al", 0.5276, 0.1952, 0.9905], ["Ga", 0.7443, 0.0014, 0.0109], ["Al", 0.4694, 0.7815, 0.9988], ["Ga", 0.7645, 0.478, 0.9963], ["Si", 0.6921, 0.8668, 0.7538], ["O", 0.0805, 0.2076, 0.7141], ["O", 0.3795, 0.391, 0.4603], ["Si", 0.6198, 0.1879, 0.496], ["O", 0.0352, 0.9606, 0.484], ["O", 0.7052, 0.0049, 0.7436], ["O", 0.908, 0.3923, 0.612], ["Si", 0.8324, 0.3506, 0.5082], ["O", 0.7875, 0.4453, 0.6773], ["O", 0.8749, 0.3713, 0.9803], ["N", 0.7729, 0.7001, 0.4846], ["Si", 0.2544, 0.1443, 0.5092], ["O", 0.6517, 0.8783, 0.8908], ["O", 0.6123, 0.4172, 0.7488], ["O", 0.2894, 0.8862, 0.8885], ["Si", 0.3755, 0.1068, 0.919], ["O", 0.9859, 0.9285, 0.6291], ["Si", 0.9683, 0.7811, 0.8992], ["Si", 0.9987, 0.929, 0.6812], ["O", 0.56, 0.0774, 0.5191], ["Si", 0.927, 0.0552, 0.8925], ["Hf", 0.6481, 0.0673, 0.8046], ["O", 0.3195, 0.1446, 0.8757], ["Si", 0.4449, 0.061, 0.6631], ["Si", 0.3409, 0.5704, 0.5653], ["O", 0.2796, 0.4497, 0.8846], ["O", 0.5784, 0.8089, 0.7322], ["O", 0.9269, 0.9128, 0.8863], ["O", 0.3315, 0.6574, 0.8933], ["O", 0.504, 0.113, 0.7799], ["O", 0.4702, 0.9617, 0.4573], ["N", 0.5862, 0.6544, 0.8826], ["O", 0.2533, 0.0905, 0.949], ["Si", 0.317, 0.5872, 0.7567], ["O", 0.7605, 0.9736, 0.6274], ["O", 0.081, 0.5115, 0.6508], ["O", 0.1235, 0.367, 0.5905], ["O", 0.1327, 0.9808, 0.6836], ["Si", 0.062, 0.5492, 0.7572], ["O", 0.6811, 0.8791, 0.8039], ["O", 0.8829, 0.3212, 0.7403], ["Hf", 0.0418, 0.2169, 0.5743], ["Si", 0.0329, 0.4652, 0.6068], ["O", 0.3645, 0.9348, 0.7726], ["O", 0.093, 0.4099, 0.7531], ["O", 0.8708, 0.6909, 0.8778], ["O", 0.059, 0.0993, 0.9051], ["Si", 0.8902, 0.2257, 0.8166], ["Si", 0.3812, 0.072, 0.7575], ["O", 0.7518, 0.2295, 0.5066], ["O", 0.0548, 0.1641, 0.9817], ["O", 0.5191, 0.7249, 0.9518], ["Si", 0.1286, 0.166, 0.9414], ["O", 0.9034, 0.1238, 0.8499], ["Si", 0.1498, 0.3825, 0.8875], ["O", 0.8584, 0.8941, 0.5594], ["O", 0.0499, 0.5799, 0.8066], ["O", 0.9048, 0.014, 0.7025], ["Si", 0.19, 0.8619, 0.855], ["O", 0.3923, 0.707, 0.7628], ["O", 0.1839, 0.8879, 0.5667], ["Si", 0.6483, 0.891, 0.635], ["Si", 0.3386, 0.5356, 0.9206], ["N", 0.9271, 0.5828, 0.7387], ["O", 0.3326, 0.0292, 0.6344], ["O", 0.2599, 0.3176, 0.6668], ["Si", 0.4648, 0.9751, 0.5052], ["N", 0.0407, 0.7372, 0.5145], ["Si", 0.5367, 0.7577, 0.5594], ["Hf", 0.6518, 0.0393, 0.9138], ["Hf", 0.1854, 0.9399, 0.6216], ["O", 0.461, 0.7124, 0.6651], ["O", 0.3654, 0.8785, 0.9822], ["O", 0.5446, 0.3057, 0.501], ["O", 0.3278, 0.0172, 0.5151], ["O", 0.8206, 0.0865, 0.9218], ["O", 0.7592, 0.4714, 0.5176], ["O", 0.1801, 0.6062, 0.7361], ["O", 0.1327, 0.2985, 0.8493], ["O", 0.2771, 0.147, 0.7808], ["O", 0.6001, 0.839, 0.5932], ["Si", 0.522, 0.4706, 0.7145], ["O", 0.9916, 0.7524, 0.9454], ["Si", 0.9119, 0.7223, 0.7235], ["O", 0.4701, 0.8167, 0.833], ["N", 0.4134, 0.6994, 0.5799], ["O", 0.8636, 0.8825, 0.445], ["O", 0.7811, 0.1791, 0.7873], ["O", 0.0651, 0.4994, 0.8805], ["O", 0.0921, 0.7618, 0.8734], ["Hf", 0.9092, 0.5331, 0.8423], ["O", 0.6954, 0.5544, 0.9523], ["O", 0.6222, 0.6539, 0.5433], ["O", 0.2796, 0.7867, 0.4742], ["Hf", 0.166, 0.8671, 0.5096], ["N", 0.3727, 0.0928, 0.707], ["O", 0.4984, 0.1779, 0.6406], ["O", 0.1387, 0.1285, 0.5358], ["O", 0.1486, 0.3036, 0.9284], ["O", 0.2907, 0.5325, 0.8015], ["O", 0.258, 0.7873, 0.6406], ["O", 0.8354, 0.8985, 0.9836], ["O", 0.8762, 0.3624, 0.831], ["O", 0.4711, 0.505, 0.9342], ["O", 0.6362, 0.0886, 0.9764], ["Hf", 0.2081, 0.6097, 0.8463], ["O", 0.8679, 0.3647, 0.4574], ["O", 0.7727, 0.6016, 0.8157], ["Si", 0.3713, 0.8108, 0.7963], ["Si", 0.0244, 0.2877, 0.7476], ["Si", 0.685, 0.5921, 0.5038], ["Hf", 0.8914, 0.8251, 0.5056], ["Si", 0.0769, 0.5989, 0.5295], ["N", 0.416, 0.4696, 0.543], ["O", 0.6526, 0.2086, 0.698], ["Si", 0.4149, 0.3614, 0.5115], ["O", 0.9061, 0.1091, 0.5846], ["O", 0.5236, 0.3903, 0.6738], ["O", 0.4554, 0.2032, 0.943], ["N", 0.2428, 0.7696, 0.819], ["O", 0.1329, 0.9811, 0.8375], ["Si", 0.8166, 0.3402, 0.6443], ["O", 0.0495, 0.516, 0.4896], ["Si", 0.5788, 0.7236, 0.6921], ["O", 0.8692, 0.2268, 0.6669], ["O", 0.467, 0.995, 0.9147], ["O", 0.0075, 0.5629, 0.5714], ["O", 0.5473, 0.9607, 0.6604], ["Hf", 0.1974, 0.1428, 0.8327], ["O", 0.0132, 0.2101, 0.7896], ["O", 0.3155, 0.5618, 0.6226], ["O", 0.2457, 0.5313, 0.957], ["O", 0.6365, 0.1168, 0.8611], ["O", 0.3348, 0.2504, 0.5251], ["Hf", 0.776, 0.4675, 0.7337], ["O", 0.132, 0.128, 0.6219], ["O", 0.8001, 0.7779, 0.7459], ["Hf", 0.2078, 0.153, 0.6768], ["O", 0.6885, 0.3069, 0.6252], ["Hf", 0.2431, 0.48, 0.6722], ["O", 0.6359, 0.1481, 0.4471], ["Hf", 0.7013, 0.7393, 0.8514], ["Si", 0.5801, 0.6029, 0.9304], ["Si", 0.3647, 0.7043, 0.6286], ["O", 0.2212, 0.1649, 0.4624], ["Hf", 0.8049, 0.1489, 0.7167], ["O", 0.4983, 0.8515, 0.5248], ["Hf", 0.4542, 0.814, 0.8944], ["O", 0.6832, 0.7779, 0.6639], ["Si", 0.8774, 0.9784, 0.5984], ["N", 0.3787, 0.5055, 0.7202], ["O", 0.945, 0.3165, 0.5335], ["Si", 0.5897, 0.2708, 0.659], ["N", 0.9999, 0.7895, 0.6951], ["O", 0.586, 0.5551, 0.4704], ["O", 0.2151, 0.6003, 0.5441], ["O", 0.612, 0.5908, 0.7074]]}, "structure_after_r2scan": {"lattice_angstrom": [[11.347, 0.0, 0.0], [0.0, 11.347, 0.0], [0.0, 0.0, 32.929]], "sites_fractional": [["Al", 0.9822, 0.9679, 0.435], ["Ga", 0.2755, 0.2694, 0.4272], ["Al", 0.9889, 0.4763, 0.4442], ["Ga", 0.2678, 0.7574, 0.4225], ["Al", 0.5276, 0.0257, 0.4191], ["Ga", 0.762, 0.2559, 0.4261], ["Al", 0.4882, 0.4824, 0.4376], ["Ga", 0.765, 0.7509, 0.4302], ["As", 0.1257, 0.3832, 0.3925], ["As", 0.3816, 0.1358, 0.3821], ["As", 0.1262, 0.8784, 0.3871], ["As", 0.3865, 0.6171, 0.3883], ["As", 0.6253, 0.3807, 0.3889], ["As", 0.8892, 0.1216, 0.3906], ["As", 0.6345, 0.8696, 0.3856], ["As", 0.889, 0.6158, 0.3916], ["Al", 0.0066, 0.254, 0.3464], ["Ga", 0.2521, 0.0047, 0.3437], ["Al", 0.0004, 0.7465, 0.3454], ["Ga", 0.2486, 0.5015, 0.3453], ["Al", 0.5084, 0.2576, 0.3424], ["Ga", 0.7562, 0.0016, 0.3448], ["Al", 0.5033, 0.751, 0.3441], ["Ga", 0.7551, 0.5048, 0.3461], ["As", 0.1246, 0.125, 0.3015], ["As", 0.3754, 0.375, 0.3015], ["As", 0.1246, 0.625, 0.3015], ["As", 0.3754, 0.875, 0.3015], ["As", 0.6246, 0.125, 0.3015], ["As", 0.8754, 0.375, 0.3015], ["As", 0.6246, 0.625, 0.3015], ["As", 0.8754, 0.875, 0.3015], ["Al", 0.0, 0.0, 0.2585], ["Ga", 0.25, 0.25, 0.2585], ["Al", 0.0, 0.5, 0.2585], ["Ga", 0.25, 0.75, 0.2585], ["Al", 0.5, 0.0, 0.2585], ["Ga", 0.75, 0.25, 0.2585], ["Al", 0.5, 0.5, 0.2585], ["Ga", 0.75, 0.75, 0.2585], ["As", 0.1246, 0.375, 0.2154], ["As", 0.3754, 0.125, 0.2154], ["As", 0.1246, 0.875, 0.2154], ["As", 0.3754, 0.625, 0.2154], ["As", 0.6246, 0.375, 0.2154], ["As", 0.8754, 0.125, 0.2154], ["As", 0.6246, 0.875, 0.2154], ["As", 0.8754, 0.625, 0.2154], ["Al", 0.0, 0.25, 0.1723], ["Ga", 0.25, 0.0, 0.1723], ["Al", 0.0, 0.75, 0.1723], ["Ga", 0.25, 0.5, 0.1723], ["Al", 0.5, 0.25, 0.1723], ["Ga", 0.75, 0.0, 0.1723], ["Al", 0.5, 0.75, 0.1723], ["Ga", 0.75, 0.5, 0.1723], ["As", 0.1246, 0.125, 0.1292], ["As", 0.3754, 0.375, 0.1292], ["As", 0.1246, 0.625, 0.1292], ["As", 0.3754, 0.875, 0.1292], ["As", 0.6246, 0.125, 0.1292], ["As", 0.8754, 0.375, 0.1292], ["As", 0.6246, 0.625, 0.1292], ["As", 0.8754, 0.875, 0.1292], ["Al", 0.9983, 0.0025, 0.0858], ["Ga", 0.2494, 0.2518, 0.0862], ["Al", 0.994, 0.5086, 0.0855], ["Ga", 0.2417, 0.7553, 0.0857], ["Al", 0.4976, 0.001, 0.0869], ["Ga", 0.7376, 0.2583, 0.0865], ["Al", 0.504, 0.4931, 0.084], ["Ga", 0.7488, 0.7461, 0.0852], ["As", 0.1142, 0.3732, 0.0446], ["As", 0.3784, 0.1282, 0.0423], ["As", 0.1086, 0.8725, 0.0392], ["As", 0.3794, 0.6315, 0.0452], ["As", 0.613, 0.3614, 0.035], ["As", 0.8649, 0.1321, 0.0492], ["As", 0.6123, 0.867, 0.0455], ["As", 0.8695, 0.6259, 0.0388], ["Al", 0.9628, 0.2667, 0.0033], ["Ga", 0.2686, 0.9783, 0.0068], ["Al", 0.9429, 0.7895, 0.9945], ["Ga", 0.2435, 0.5063, 0.0116], ["Al", 0.5251, 0.1897, 0.99], ["Ga", 0.7458, 0.9983, 0.0104], ["Al", 0.4689, 0.7762, 0.9987], ["Ga", 0.7649, 0.4738, 0.9965], ["Si", 0.6906, 0.8503, 0.7546], ["O", 0.0801, 0.1956, 0.7154], ["O", 0.377, 0.3852, 0.4598], ["Si", 0.6077, 0.1811, 0.4905], ["O", 0.0343, 0.9509, 0.4848], ["O", 0.6994, 0.9886, 0.7443], ["O", 0.9155, 0.365, 0.6123], ["Si", 0.8292, 0.351, 0.5043], ["O", 0.7924, 0.4285, 0.676], ["O", 0.8757, 0.3682, 0.9798], ["N", 0.7687, 0.6973, 0.4848], ["Si", 0.2462, 0.1388, 0.5084], ["O", 0.6512, 0.8695, 0.8914], ["O", 0.6147, 0.4041, 0.7478], ["O", 0.285, 0.874, 0.8891], ["Si", 0.3717, 0.0972, 0.9191], ["O", 0.9797, 0.9205, 0.6306], ["Si", 0.9685, 0.7675, 0.9013], ["Si", 0.996, 0.9176, 0.6826], ["O", 0.5557, 0.0691, 0.5154], ["Si", 0.9242, 0.0411, 0.8939], ["Hf", 0.6435, 0.05, 0.8057], ["O", 0.3152, 0.1327, 0.8757], ["Si", 0.4394, 0.0506, 0.6636], ["Si", 0.3356, 0.5635, 0.566], ["O", 0.2799, 0.4372, 0.8853], ["O", 0.5778, 0.79, 0.7332], ["O", 0.9251, 0.8986, 0.888], ["O", 0.3306, 0.6459, 0.8932], ["O", 0.4989, 0.0934, 0.781], ["O", 0.4561, 0.947, 0.4555], ["N", 0.5839, 0.6463, 0.8823], ["O", 0.2509, 0.0811, 0.9494], ["Si", 0.3171, 0.5711, 0.7576], ["O", 0.7543, 0.965, 0.6294], ["O", 0.0778, 0.4999, 0.6502], ["O", 0.1241, 0.3589, 0.5876], ["O", 0.1287, 0.9722, 0.6844], ["Si", 0.0596, 0.5341, 0.7586], ["O", 0.6818, 0.8622, 0.8048], ["O", 0.8799, 0.3055, 0.7412], ["Hf", 0.0341, 0.2098, 0.5745], ["Si", 0.0324, 0.4522, 0.6062], ["O", 0.3546, 0.9205, 0.7705], ["O", 0.0876, 0.3944, 0.7568], ["O", 0.8712, 0.6761, 0.8809], ["O", 0.0556, 0.0871, 0.9063], ["Si", 0.886, 0.2094, 0.8178], ["Si", 0.3754, 0.0588, 0.7577], ["O", 0.7451, 0.232, 0.4908], ["O", 0.0522, 0.1565, 0.9827], ["O", 0.5155, 0.7175, 0.9514], ["Si", 0.1258, 0.1551, 0.9423], ["O", 0.9002, 0.107, 0.8509], ["Si", 0.1498, 0.3709, 0.8881], ["O", 0.8529, 0.8866, 0.561], ["O", 0.0459, 0.5674, 0.8076], ["O", 0.9023, 0.9977, 0.706], ["Si", 0.186, 0.8495, 0.8555], ["O", 0.3881, 0.6933, 0.7634], ["O", 0.1845, 0.8833, 0.567], ["Si", 0.6419, 0.8814, 0.6355], ["Si", 0.3385, 0.5251, 0.9208], ["N", 0.9269, 0.5689, 0.7385], ["O", 0.325, 0.0216, 0.6354], ["O", 0.2519, 0.3117, 0.6677], ["Si", 0.4565, 0.9672, 0.5033], ["N", 0.0327, 0.7302, 0.5166], ["Si", 0.5306, 0.7523, 0.5593], ["Hf", 0.6477, 0.0305, 0.9142], ["Hf", 0.1791, 0.9305, 0.6221], ["O", 0.455, 0.7009, 0.6664], ["O", 0.3647, 0.8741, 0.9832], ["O", 0.5385, 0.298, 0.5021], ["O", 0.3208, 0.0122, 0.5138], ["O", 0.8172, 0.0745, 0.9227], ["O", 0.7524, 0.467, 0.5162], ["O", 0.1792, 0.586, 0.7363], ["O", 0.1314, 0.2882, 0.8496], ["O", 0.2731, 0.1339, 0.7818], ["O", 0.5946, 0.8338, 0.593], ["Si", 0.5229, 0.4561, 0.7138], ["O", 0.9949, 0.7427, 0.9475], ["Si", 0.9128, 0.7091, 0.7234], ["O", 0.4633, 0.8133, 0.8324], ["N", 0.4095, 0.6918, 0.5807], ["O", 0.8586, 0.8823, 0.4463], ["O", 0.7774, 0.162, 0.7885], ["O", 0.0651, 0.488, 0.8818], ["O", 0.0897, 0.7483, 0.8742], ["Hf", 0.9081, 0.5172, 0.8444], ["O", 0.6938, 0.5498, 0.9528], ["O", 0.6162, 0.6493, 0.543], ["O", 0.2732, 0.7709, 0.4756], ["Hf", 0.1617, 0.8549, 0.5103], ["N", 0.3693, 0.0856, 0.7075], ["O", 0.4954, 0.1646, 0.6401], ["O", 0.1307, 0.1247, 0.5353], ["O", 0.147, 0.292, 0.9288], ["O", 0.2882, 0.5195, 0.8025], ["O", 0.253, 0.7783, 0.641], ["O", 0.8395, 0.8941, 0.9846], ["O", 0.8747, 0.3461, 0.8324], ["O", 0.4713, 0.4959, 0.9342], ["O", 0.6338, 0.0835, 0.9764], ["Hf", 0.2057, 0.5974, 0.847], ["O", 0.8743, 0.3728, 0.4559], ["O", 0.7758, 0.5905, 0.8179], ["Si", 0.3649, 0.7996, 0.7959], ["Si", 0.0213, 0.272, 0.7491], ["Si", 0.6791, 0.5895, 0.5032], ["Hf", 0.8861, 0.8209, 0.5066], ["Si", 0.0713, 0.5921, 0.531], ["N", 0.4093, 0.4647, 0.5422], ["O", 0.6497, 0.1931, 0.6981], ["Si", 0.4081, 0.3555, 0.511], ["O", 0.899, 0.1015, 0.5864], ["O", 0.5249, 0.3761, 0.6731], ["O", 0.4519, 0.1949, 0.9425], ["N", 0.2379, 0.757, 0.8194], ["O", 0.1283, 0.9688, 0.8383], ["Si", 0.8189, 0.319, 0.6444], ["O", 0.0519, 0.5104, 0.4905], ["Si", 0.5757, 0.7098, 0.692], ["O", 0.8681, 0.2071, 0.6686], ["O", 0.4633, 0.9853, 0.9148], ["O", 0.9987, 0.5496, 0.5718], ["O", 0.5392, 0.9476, 0.6612], ["Hf", 0.1921, 0.1307, 0.8332], ["O", 0.0092, 0.1928, 0.7909], ["O", 0.3121, 0.5525, 0.6231], ["O", 0.2467, 0.5216, 0.9574], ["O", 0.6334, 0.1058, 0.8613], ["O", 0.3278, 0.2444, 0.524], ["Hf", 0.7777, 0.4519, 0.7323], ["O", 0.1262, 0.1206, 0.6218], ["O", 0.8007, 0.7646, 0.7458], ["Hf", 0.2039, 0.1441, 0.6763], ["O", 0.6905, 0.2878, 0.6252], ["Hf", 0.2392, 0.4735, 0.6732], ["O", 0.6114, 0.1394, 0.4428], ["Hf", 0.7057, 0.7281, 0.8536], ["Si", 0.5782, 0.5958, 0.9305], ["Si", 0.3602, 0.6956, 0.6293], ["O", 0.213, 0.1608, 0.4616], ["Hf", 0.8002, 0.1327, 0.7182], ["O", 0.4904, 0.8462, 0.5249], ["Hf", 0.4506, 0.805, 0.8936], ["O", 0.6775, 0.7668, 0.6634], ["Si", 0.8709, 0.9705, 0.6001], ["N", 0.3798, 0.4904, 0.7211], ["O", 0.9286, 0.3021, 0.5329], ["Si", 0.5891, 0.2554, 0.6586], ["N", 0.001, 0.7759, 0.6947], ["O", 0.5802, 0.5536, 0.4699], ["O", 0.2079, 0.5978, 0.5473], ["O", 0.6114, 0.576, 0.7052]]}, "definitions": "The barrier for holes is the channel's valence edge less the insulator's, and that for electrons is the insulator's conduction edge less the channel's. By our own rule, the glass's valence edge passes over one filled level for every 20 anions, which in oxides usually puts it 0.2 to 0.7 eV under the highest, and with nitrogen can put it further. Its conduction edge passes over up to as many empty levels that are spread over fewer than ten atoms.", "run_times": ["r²SCAN and HSE06 on the channel's crystal in our DFT code (8 atoms): 41 s on 16 vCPUs (AMD EPYC).", "melt, quench and vibrations of the glass with PET-MAD, 6 runs (116 atoms): 943 to 2,788 s each on 4 vCPUs (AMD EPYC, Intel Xeon).", "r²SCAN relaxation of the glass in our DFT code, 6 runs (116 atoms): 164 to 532 s each on 16 vCPUs (AMD EPYC, Intel Xeon).", "levels of the glass in our DFT code, once with HSE06 and twice with dielectric-dependent PBE0, 6 runs (116 atoms): 365 to 622 s each on 16 vCPUs (AMD EPYC, Intel Xeon).", "melt and quench of the insulator on the channel with PET-MAD, 10 runs (245 atoms): 587 to 1,393 s each on 16 vCPUs (AMD EPYC, Intel Xeon).", "r²SCAN relaxation of the stack in our DFT code, 10 runs (245 atoms): 285 to 604 s each on 16 vCPUs (Intel Xeon)."]}